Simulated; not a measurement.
{"material": "amorphous SiO₂/largely crystalline HfO₂ with an oxide layer of 75% Sr and 25% Li", "family": "dipole layers between amorphous silica and largely crystalline hafnia", "design": {"dopant": "Sr", "codopant": "Li", "share": 25}, "added_cations_1e14_per_cm2": {"Li": 1.81, "Sr": 5.44}, "method": "Learned potentials made this structure. NEP89 quenched the two films, and PET-MAD relaxed them, and then, with every mass set to 25 u, melted the middle of the stack at 5000 K, held it at 3200 K for 4.5 ps, cooled it to 1400 K in 9 ps and then to 100 K, and relaxed it. r²SCAN at 500 eV (PAW, Γ point, dipole correction) then relaxed it for up to 12 steps, towards 0.12 eV/Å. Atoms tagged 0 stayed where the potentials put them, and those tagged 2 moved as one body. The undoped stacks' and crystalline oxides' values were calculated beforehand in the DFT code, with the same PAW files. A threshold shift is the vacuum step of a blank, which is the same stack with a layer of HfO₂, less this stack's.", "check_against_measurements": "This method missed its check: for six elements, differences between mean shifts were 0.32 V off, where 0.25 was allowed and predicting no change gives 0.44. That supports a large change's direction, and not its size. The other quantities are unchecked. No measured shift was compared for Li. Measured with Sr alone, in other stacks: the most negative of five caps of unknown dose (Kirsch et al., Applied Physics Letters, 2008), whose shifts were 0.25 to 0.6 V in size (Sivasubramani et al., VLSI Symposium 2007).", "limits": "There is no silicon channel, gate metal or fixed charge, and the layer was put at the interface by hand. The potentials have no explicit long-range electrostatics. PET-MAD's energies favour large dipoles more than r²SCAN's do, so it probably exaggerates differences between layers. The slab's free faces can set its gap. The melt's height is fixed by an assumed volume for each oxide, which the added thickness mostly repeats.", "note": "This is one small glass. Its step scatters from glass to glass by 0.6 to 1.2 V, depending on the layer, so only the mean of many is a prediction. A state's shares are as the DFT code divides it among the atoms, and another division would give other shares.", "zero_of_the_shifts": "The blank only adds HfO₂ to HfO₂, which should shift nothing, yet its vacuum step lies 0.26 ± 0.05 V from that of the stack with no layer, for an unknown cause. So the zero of these shifts is unsure by about that much, and those from the blank were mostly more negative than the measured ones.", "threshold_shift_of_all_cells_V": {"mean": -1.219, "standard_error": 0.075, "cells": 128, "mean_from_the_stack_with_no_layer": -0.954}, "r2SCAN": {"vacuum_step_hafnia_less_silica_eV": -0.701, "slab_gap_eV": 4.325, "highest_filled_state_shares": {"O": 0.96, "Si": 0.01, "Hf": 0.02, "Sr": 0.01, "Li": 0.0}, "lowest_empty_state_shares": {"O": 0.43, "Si": 0.01, "Hf": 0.54, "Sr": 0.01, "Li": 0.0}, "threshold_shift_V": -0.565, "largest_force_left_eV_per_angstrom": 0.079, "dopants": {"Li": {"effective_coordination_number": 2.93, "oxygen_bond_angstrom": 1.942, "share_of_its_oxygens_on_Si": 1.0, "share_of_its_oxygens_on_Hf": 0.29}, "Sr": {"effective_coordination_number": 5.06, "oxygen_bond_angstrom": 2.511, "share_of_its_oxygens_on_Si": 0.64, "share_of_its_oxygens_on_Hf": 0.56}}, "Si_O_Si_bridges": 40, "oxygens_on_one_Si": 16, "O_O_bonds": 0}, "structure_from_the_learned_potentials": {"cell_angstrom": [10.5, 10.5, 29.0], "elements": "O O Si O O O O O O Si Si O Si Si Si O O O Si O O O Si O O O Si Si O O Si O O O Si O Si O O Si O O O O O Si O Si O Si Si O O Si Si Si O O O O O Si O O O O Si Si O O O O Hf O O Hf Hf O O Hf O O O Hf O O O O O O O O O Hf O O O Hf Hf O O Hf O Hf O O Hf O Hf O Hf O O O Hf O Hf Hf O O O O O Hf Hf O Hf Hf Hf Hf O O O O O O Hf O O O O Hf O O O O Sr Sr Sr O Sr O O Sr O Li Sr Li O", "tags": "011110111000001011111011111000010110111000100010011000110110111011010101211221211111222112112222112221111222212121111222221121121111112211222222111111111111111", "positions_angstrom": [[4.499, 5.243, 8.213], [3.333, 2.466, 11.999], [5.628, 5.502, 13.837], [6.042, 4.467, 12.632], [2.274, 7.06, 10.714], [5.368, 9.921, 8.042], [9.736, 3.836, 12.96], [10.458, 6.094, 10.27], [8.779, 9.412, 12.33], [0.792, 3.009, 8.863], [7.914, 2.068, 6.589], [8.447, 5.785, 8.722], [2.76, 0.124, 5.849], [0.438, 2.083, 6.078], [8.938, 6.561, 10.038], [2.792, 8.955, 5.435], [1.081, 3.624, 14.901], [8.621, 8.077, 9.899], [7.689, 9.291, 13.589], [6.759, 5.304, 14.967], [9.7, 1.413, 12.001], [0.823, 3.657, 5.694], [3.539, 8.003, 10.72], [0.3, 10.476, 13.95], [6.182, 9.417, 12.985], [7.882, 3.221, 11.284], [3.819, 0.926, 16.511], [3.788, 9.513, 8.236], [1.086, 4.467, 8.144], [6.609, 2.054, 5.584], [2.963, 7.455, 6.266], [4.819, 7.095, 10.17], [4.731, 3.863, 5.959], [6.02, 0.916, 10.041], [4.833, 5.488, 9.746], [4.02, 1.155, 5.43], [2.715, 3.556, 11.02], [7.952, 7.98, 14.415], [3.86, 8.6, 12.192], [8.201, 5.135, 7.265], [9.337, 1.757, 5.836], [6.716, 5.608, 6.696], [4.484, 1.484, 15.194], [8.079, 3.522, 7.293], [2.84, 0.066, 7.468], [6.01, 0.874, 8.458], [6.279, 4.857, 10.017], [5.057, 2.26, 6.116], [9.622, 5.495, 6.495], [10.058, 4.09, 14.668], [9.458, 2.962, 11.57], [3.342, 8.028, 7.743], [1.396, 0.926, 5.388], [5.08, 5.308, 6.684], [1.108, 6.131, 11.4], [7.084, 4.618, 11.384], [7.493, 1.018, 7.779], [3.788, 2.186, 17.564], [3.838, 4.643, 10.621], [1.676, 6.366, 6.283], [2.15, 2.749, 9.714], [4.969, 8.339, 13.342], [10.145, 3.078, 10.068], [4.261, 6.503, 5.885], [3.523, 9.373, 9.836], [8.141, 5.876, 11.418], [0.707, 5.04, 6.632], [9.519, 0.214, 13.042], [0.707, 1.94, 7.66], [9.105, 3.3, 15.721], [5.08, 1.998, 7.729], [8.202, 0.279, 14.149], [9.242, 4.662, 22.073], [6.013, 7.38, 19.555], [7.614, 9.902, 18.039], [3.99, 2.076, 23.178], [7.49, 2.076, 23.18], [5.666, 6.913, 13.012], [5.739, 6.025, 23.553], [2.236, 9.194, 17.819], [3.878, 7.894, 18.325], [6.163, 7.528, 16.751], [0.127, 5.111, 17.811], [9.473, 8.875, 18.462], [0.486, 8.799, 21.797], [9.243, 3.22, 23.602], [3.99, 8.798, 21.794], [1.584, 4.572, 11.617], [0.3, 2.366, 17.75], [3.994, 6.076, 21.594], [9.599, 5.682, 14.876], [2.39, 10.178, 19.685], [7.484, 8.797, 21.795], [9.235, 9.911, 22.08], [7.488, 6.078, 21.594], [9.236, 0.776, 23.552], [2.282, 5.38, 19.785], [0.368, 6.132, 19.452], [5.738, 9.914, 22.083], [7.495, 3.548, 21.786], [2.239, 3.218, 23.596], [0.554, 1.219, 19.455], [5.765, 2.138, 19.493], [7.989, 6.58, 15.979], [9.233, 2.221, 19.713], [0.49, 6.079, 21.593], [5.743, 4.664, 22.071], [5.739, 0.78, 23.559], [0.487, 7.321, 23.183], [2.25, 2.268, 19.735], [3.989, 7.322, 23.183], [4.256, 5.51, 14.713], [9.234, 8.466, 23.607], [5.719, 4.887, 19.926], [9.233, 3.567, 18.069], [0.894, 7.914, 18.738], [7.448, 5.96, 19.523], [0.488, 2.075, 23.177], [2.238, 6.022, 23.549], [3.992, 3.546, 21.784], [2.238, 0.776, 23.55], [0.486, 0.828, 21.593], [4.417, 10.319, 17.63], [7.484, 1.099, 19.429], [7.485, 7.322, 23.184], [9.287, 10.199, 20.008], [4.158, 6.96, 16.208], [2.238, 9.91, 22.078], [5.825, 8.922, 18.311], [4.171, 6.137, 19.426], [7.75, 2.172, 17.673], [7.758, 5.232, 17.625], [2.378, 0.202, 16.281], [5.711, 10.127, 19.953], [3.996, 0.828, 21.595], [2.238, 8.465, 23.605], [3.984, 1.256, 19.497], [4.18, 5.356, 17.555], [7.486, 0.828, 21.596], [0.49, 3.548, 21.782], [5.735, 8.469, 23.612], [2.242, 4.662, 22.071], [9.239, 6.024, 23.551], [5.741, 3.222, 23.598], [2.315, 7.715, 16.327], [4.419, 8.45, 14.804], [0.504, 7.918, 14.744], [2.276, 1.668, 13.958], [2.094, 3.908, 17.234], [9.275, 7.971, 16.682], [5.887, 3.479, 16.793], [0.37, 10.256, 17.889], [9.006, 7.29, 19.553], [9.444, 0.952, 16.17], [0.562, 6.761, 12.741], [4.97, 1.783, 11.304], [6.739, 9.111, 10.449], [9.352, 5.98, 12.963], [9.18, 4.791, 19.93]]}, "structure_after_r2SCAN": {"cell_angstrom": [10.5, 10.5, 29.0], "elements": "O O Si O O O O O O Si Si O Si Si Si O O O Si O O O Si O O O Si Si O O Si O O O Si O Si O O Si O O O O O Si O Si O Si Si O O Si Si Si O O O O O Si O O O O Si Si O O O O Hf O O Hf Hf O O Hf O O O Hf O O O O O O O O O Hf O O O Hf Hf O O Hf O Hf O O Hf O Hf O Hf O O O Hf O Hf Hf O O O O O Hf Hf O Hf Hf Hf Hf O O O O O O Hf O O O O Hf O O O O Sr Sr Sr O Sr O O Sr O Li Sr Li O", "tags": "011110111000001011111011111000010110111000100010011000110110111011010101211221211111222112112222112221111222212121111222221121121111112211222222111111111111111", "positions_angstrom": [[4.499, 5.243, 8.213], [3.395, 2.466, 11.946], [5.86, 5.325, 13.827], [6.172, 4.279, 12.61], [2.385, 7.087, 10.83], [5.368, 9.921, 8.042], [9.878, 3.705, 12.966], [10.54, 6.215, 10.192], [9.161, 9.249, 12.264], [0.792, 3.009, 8.863], [7.914, 2.068, 6.589], [8.447, 5.785, 8.722], [2.76, 0.124, 5.849], [0.438, 2.083, 6.078], [8.965, 6.533, 10.048], [2.792, 8.955, 5.435], [1.388, 3.437, 14.768], [8.524, 8.019, 9.962], [8.096, 9.024, 13.513], [7.046, 5.16, 14.908], [9.86, 1.298, 12.003], [0.823, 3.657, 5.694], [3.681, 7.97, 10.735], [0.676, 10.365, 13.863], [6.562, 9.196, 12.981], [7.982, 3.075, 11.298], [4.215, 0.737, 16.473], [3.788, 9.513, 8.236], [1.086, 4.467, 8.144], [6.609, 2.054, 5.584], [2.963, 7.455, 6.266], [4.921, 7.048, 10.131], [4.731, 3.863, 5.959], [6.03, 0.948, 10.036], [4.914, 5.435, 9.738], [4.02, 1.155, 5.43], [2.748, 3.555, 10.985], [8.367, 7.655, 14.245], [4.217, 8.572, 12.151], [8.201, 5.135, 7.265], [9.337, 1.757, 5.836], [6.716, 5.608, 6.696], [4.856, 1.322, 15.152], [8.079, 3.522, 7.293], [2.84, 0.066, 7.468], [6.01, 0.874, 8.458], [6.34, 4.74, 10.011], [5.057, 2.26, 6.116], [9.622, 5.495, 6.495], [10.354, 3.915, 14.614], [9.563, 2.843, 11.595], [3.342, 8.028, 7.743], [1.396, 0.926, 5.388], [5.08, 5.308, 6.684], [1.148, 6.147, 11.368], [7.2, 4.483, 11.352], [7.493, 1.018, 7.779], [4.162, 1.988, 17.536], [3.901, 4.631, 10.629], [1.676, 6.366, 6.283], [2.18, 2.758, 9.676], [5.292, 8.185, 13.317], [10.181, 3.032, 10.073], [4.261, 6.503, 5.885], [3.58, 9.337, 9.846], [8.274, 5.719, 11.398], [0.707, 5.04, 6.632], [9.851, 0.049, 13.005], [0.707, 1.94, 7.66], [9.472, 3.103, 15.713], [5.08, 1.998, 7.729], [8.588, -0.026, 14.179], [9.71, 4.456, 22.043], [6.484, 7.172, 19.465], [8.052, 9.71, 18.024], [4.459, 1.869, 23.148], [7.959, 1.87, 23.15], [5.881, 6.722, 12.968], [6.208, 5.818, 23.523], [2.657, 8.998, 17.792], [4.314, 7.704, 18.298], [6.56, 7.39, 16.67], [0.588, 4.927, 17.763], [9.903, 8.673, 18.43], [0.955, 8.592, 21.767], [9.711, 3.014, 23.572], [4.458, 8.592, 21.764], [1.607, 4.582, 11.533], [0.785, 2.188, 17.715], [4.462, 5.87, 21.564], [9.934, 5.494, 14.905], [2.847, 9.978, 19.64], [7.953, 8.591, 21.765], [9.703, 9.704, 22.05], [7.956, 5.872, 21.564], [9.704, 0.57, 23.522], [2.744, 5.202, 19.752], [0.831, 5.928, 19.416], [6.206, 9.708, 22.053], [7.963, 3.342, 21.756], [2.708, 3.011, 23.566], [1.019, 1.024, 19.426], [6.217, 1.932, 19.416], [8.335, 6.387, 15.962], [9.704, 2.02, 19.686], [0.959, 5.872, 21.563], [6.211, 4.458, 22.041], [6.207, 0.573, 23.529], [0.955, 7.115, 23.153], [2.702, 2.057, 19.765], [4.457, 7.116, 23.153], [4.505, 5.335, 14.717], [9.703, 8.26, 23.577], [6.182, 4.688, 19.899], [9.703, 3.365, 18.037], [1.319, 7.722, 18.704], [7.911, 5.756, 19.504], [0.957, 1.869, 23.147], [2.706, 5.816, 23.519], [4.461, 3.34, 21.754], [2.707, 0.569, 23.52], [0.955, 0.621, 21.563], [4.861, 10.135, 17.565], [7.945, 0.89, 19.402], [7.953, 7.116, 23.154], [9.742, 9.989, 19.976], [4.551, 6.792, 16.204], [2.706, 9.703, 22.048], [6.259, 8.749, 18.272], [4.635, 5.934, 19.391], [8.226, 1.957, 17.657], [8.18, 5.04, 17.588], [2.784, -0.009, 16.245], [6.155, 9.93, 19.92], [4.464, 0.621, 21.566], [2.706, 8.259, 23.576], [4.428, 1.061, 19.474], [4.639, 5.167, 17.521], [7.954, 0.622, 21.566], [0.959, 3.341, 21.752], [6.204, 8.263, 23.582], [2.71, 4.455, 22.041], [9.707, 5.818, 23.521], [6.209, 3.016, 23.568], [2.7, 7.504, 16.328], [4.741, 8.294, 14.778], [0.849, 7.724, 14.772], [2.636, 1.467, 13.914], [2.527, 3.763, 17.039], [9.605, 7.811, 16.624], [6.32, 3.243, 16.844], [0.794, 10.057, 17.847], [9.462, 7.082, 19.513], [9.913, 0.766, 16.123], [0.585, 6.721, 12.719], [5.108, 1.998, 11.269], [6.699, 9.148, 10.442], [9.37, 6.028, 13.077], [9.649, 4.585, 19.888]]}, "run_times": ["melt and quench of 2 cells with the learned potential PET-MAD, 64 runs (159 atoms): 2,457 to 6,247 s each on 4 vCPUs (AMD EPYC, Intel Xeon).", "r²SCAN relaxation, 128 runs (159 atoms): 148 to 805 s each on 16 vCPUs (AMD EPYC, Intel Xeon).", "HSE06 single point, 4 runs (159 atoms): 485 to 818 s each on 16 vCPUs (AMD EPYC, Intel Xeon)."]}